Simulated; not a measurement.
{"fragment": "CH3NHC", "formula": "C2H4N", "face": "CoAl(110)", "about": "Part of a network of reactions for the thermal atomic layer deposition of CoAl on itself. The slab was cut from the crystal at rev-vdW-DF2's lattice (a = 2.839 Å), and is 6.2 Å thick, with its lowest 50% of atoms held and Al and Co outermost. It's the face that NiAl and RhAl have lowest in rev-vdW-DF2, and its surface energy is 5% above that of CoAl's own lowest, (210), at the middle of the film's range of chemical potentials. In rev-vdW-DF2's tests of this slab with Cl, CO and an adatom, a finer k-mesh than the energies' moved an energy of adsorption by up to 0.02 eV (0.8%), a wider cell (where the site was the same) by 0.006 eV (0.3%), and more held layers by 0.04 eV (1.9%), where the percentages are of those energies' mean size. The clean slab has no moment in rev-vdW-DF2, but r²SCAN+rVV10 has a magnetic state that is 41 meV an atom lower, which isn't used.", "method": "Plane-wave PAW DFT. rev-vdW-DF2 made the structures and vibrations, from starts that learned potentials proposed, and r²SCAN+rVV10, optB88-vdW and RPBE are single points on those structures. optB88-vdW is close kin to rev-vdW-DF2, so their agreement shows little, and RPBE has no dispersion, so it binds large fragments too weakly. A star marks what is adsorbed. Each fragment is alone in its cell on a clean face, where a film that grows is crowded and rough. Energies are electronic, with no zero-point energy unless they say so. The slab is Al32Co32, with its lowest 32 atoms held, in a cell of 0.91 nm² by 22.5 Å, with a dipole correction. Its k-mesh is 2×2 shifted for structures and 3×3 shifted for energies, which are extrapolated from a Gaussian smearing of 0.2 eV. Each energy had a search for lower electronic states. rev-vdW-DF2's also tested for a magnet, and the other methods have spin only where it found one. Free molecules and solids were relaxed in rev-vdW-DF2 too, in cells and meshes of their own, and each method has one cutoff for them and the slab. Atoms count as bonded within 1.22 times the sum of their covalent radii plus 0.1 Å, and hollows of different stacking aren't told apart. Wavenumbers are with the slab held still, so by the reduced mass the stretch of a bond to one of its atoms is too low, by up to about half where that atom is much the lighter.", "search": "The learned potential PET-MAD relaxed 112 starts, which were made by docking it at random sites. It then tried 64 changes to the lowest. Another learned potential relaxed 144 more starts. DFT relaxed 2 of the proposed structures.", "known_errors": ["Against 9 binding energies of H, O and small molecules on Ru, Rh and Ir, derived from measurements, the mean absolute error was 0.33 eV (29% of the mean size) in rev-vdW-DF2, 0.49 (43%) in r²SCAN+rVV10, 0.33 (29%) in optB88-vdW and 0.29 (25%) in RPBE. In rev-vdW-DF2, all of them were too strong. RPBE's error is mostly that of NH₃ and two alkanes, which it binds too weakly or not at all. In rev-vdW-DF2, 7 differences between them of over 0.2 eV (0.61 on average) were 25% off, and 100% had the right sign. So rev-vdW-DF2 missed our pass mark (0.2 eV and 25%, with differences under 50% off and 85% right in sign). Trends between faces are barely tested. No measured case had a halogen, a precursor or a large ligand, or was on Mo or a compound.", "A random 75 early fragments were searched again, about three times as hard and from another seed. In rev-vdW-DF2 that found a state over 0.1 eV lower (3% of a mean formation energy) in 6 of them, by at most 0.8 eV. The larger ones among them had had about 50 to 65 starts on PET-MAD, where later ones have 112."], "formation_energy_eV": {"reaction": "2 CH4(g) + NH3(g) → CH3NHC* + 3.5 H2(g)", "rev-vdW-DF2": 1.31, "r²SCAN+rVV10": 1.48, "optB88-vdW": 1.35, "RPBE": 2.23, "range": "0.92 eV, 58% of their mean size (0.17 eV without RPBE)", "signs": "agree"}, "in_rev-vdW-DF2": {"bonded": "C to 2 Al and 2 Co", "bonds_to_the_slab_Å": {"C1–Co(s)": [1.85, 1.85], "C1–Al(s)": [2.44, 2.44]}, "own_bonds_Å": {"C1–N2": 1.33, "N2–H3": 1.02, "N2–C4": 1.46, "C4–H5": 1.1, "C4–H6": 1.1, "C4–H7": 1.1}, "bader_charge_e": -0.53, "bader_charges_e": {"C1": -0.19, "N2": -1.14, "H3": 0.39, "C4": 0.34, "H5": 0.03, "H6": 0.02, "H7": 0.03}, "work_function_eV": {"clean": 5.0, "with_it": 4.02}, "d_band_centre_of_the_bonded_atoms_when_clean_eV": -0.72, "largest_move_of_a_slab_atom_Å": 0.14, "wavenumbers_cm-1": "11 65 104 145 269 357 411 465 617 978 1092 1127 1315 1385 1419 1435 1460 2935 2994 3040 3421", "poses_and_their_eV_above_it_on_the_structures_mesh": [["C to 2 Al and 2 Co", 0.0], ["C to 1 Al and 2 Co; N to 1 Co", 0.74]], "structure_Å": "C1 0.00 0.00 1.19; N2 -0.01 0.00 2.53; H3 0.50 0.74 3.01; C4 -0.72 -0.98 3.34; H5 -1.80 -0.92 3.16; H6 -0.52 -0.78 4.40; H7 -0.38 -2.00 3.10; Al(s) 1.73 -1.22 -0.03; Al(s) -1.72 1.22 -0.03; Co(s) -0.75 -1.06 -0.12; Co(s) 0.75 1.06 -0.12"}, "run_times": ["a search for a fragment's poses with the learned potential PET-MAD (71 atoms): 420 s on 16 vCPUs (AMD EPYC).", "relaxations with a learned potential, and not DFT (71 atoms): 12 s on one shared H100.", "rev-vdW-DF2 relaxation of a slab, 3 runs (64 to 71 atoms): 17 to 107 s each on 16 vCPUs (AMD EPYC).", "rev-vdW-DF2 single point on a slab, with a search for lower electronic states, 3 runs (64 to 71 atoms): 11 to 367 s each on 16 vCPUs (AMD EPYC).", "r²SCAN+rVV10 single point on a slab, with a search for lower electronic states, 2 runs (64 to 71 atoms): 62 to 112 s each on 16 vCPUs (AMD EPYC).", "optB88-vdW single point on a slab, with a search for lower electronic states, 2 runs (64 to 71 atoms): 23 to 43 s each on 16 vCPUs (AMD EPYC).", "RPBE single point on a slab, with a search for lower electronic states, 2 runs (64 to 71 atoms): 15 to 30 s each on 16 vCPUs (AMD EPYC).", "rev-vdW-DF2 force constants of an adsorbate by finite differences in the DFT code, 2 runs (71 atoms): 257 to 399 s each on 16 vCPUs (AMD EPYC)."]}